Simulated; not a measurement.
{"formula": "KMo6S8", "space_group": "R-3", "property": "band gap", "method": {"name": "HSE06, without phonons or spin–orbit coupling", "program": "dft", "known_error": "In our tests HSE06 left no gap in two magnets that are measured to have one of about 1 eV or more."}, "notes": ["The calculation keeps the crystal's symmetry, so it could miss a gap that needs orbitals or charges to order, or atoms to pair.", "Spin–orbit coupling, which is left out, can open a gap in a partly filled 4d or 5d shell.", "An atomic sphere holds only a third to three quarters of a 4d or 5d ion's spin."], "caution": "Some of these results are doubtful; see the notes after them.", "structure": {"cell": {"a": 9.356, "c": 11.699}, "sites": [["K", "3a", 0, 0, 0], ["Mo", "18f", 0.009, 0.1679, 0.4042], ["S", "6c", 0, 0, 0.2478], ["S", "18f", 0.0203, 0.3141, 0.5832]], "relaxed_in": "r²SCAN", "starting_structure": "a calculated one from the Materials Project"}, "values": {"band_gap_eV": 0.0, "sizes_of_the_largest_moments_within_atomic_spheres_μB": {"Mo": 0.27}}, "measured": ["Measured: band gap 0 eV (Chevrel, a metal, no gap)."], "ground_state": {"method": "r²SCAN", "program": "dft", "energy_above_hull_meV_per_atom": 29, "band_gap_eV": 0.0, "magnetic_order": "ferromagnetic", "kind_of_order_is_decided_in_this_method": false}, "notes_on_the_results": {"notes": ["It isn't counted as a half-metal in HSE06: the majority spin has a gap of 2.05 eV, but the Fermi level lies at or beyond its lower edge.", "HSE06's run for the gap ends with other moments than the ground state's: the net moment per formula unit goes from 1.33 to 2.91 μB.", "The remaining notes are on the crystal's structure and ground state.", "The magnetic order is undecided, since a rougher run with opposed spins, which are slight within the atomic spheres, ended near or below parallel spins and wasn't followed up. DFT often gives a metal weak moments that the real one lacks, so this one's may not be real."]}, "run_times": {"this_property": ["HSE06 single point with band energies (15 atoms, 54 k-points, bands at 8 k-points, spin-polarised): 10 min on 16 vCPUs (AMD EPYC).", "PBEsol+U single point, 4 runs (15 atoms, 3×3×3 k-mesh, spin-polarised): 10 to 77 s each on 4 vCPUs (AMD EPYC), summing to 1.9 min.", "PBEsol+U search for the lowest filling of the orbitals (15 atoms, 3×3×3 k-mesh, spin-polarised, light settings): 14 min on 4 vCPUs (AMD EPYC).", "HSE06 single point with band energies, with its SCF unconverged, 2 runs (15 atoms, 54 k-points, bands at 8 k-points, spin-polarised): 3.4 to 5.0 min each on 16 vCPUs (AMD EPYC).", "Together these used 6.0 vCPU-hours."]}}